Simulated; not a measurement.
{"formula": "SrS", "space_group": "Fm-3m", "property": "Seebeck coefficient against doping and temperature", "of": {"carriers": "holes"}, "method": {"name": "Boltzmann equation at a constant relaxation time, on r²SCAN's bands with spin–orbit coupling and without rVV10", "program": "The DFT code and BoltzTraP2 26.3.1"}, "notes": ["BoltzTraP2 interpolated the bands from 118 k-points that symmetry leaves distinct, and misses further points near the edges by about 1 meV.", "Each mass is that of one parabolic band with as many holes and the same conductivity or Seebeck coefficient.", "While one sign of carrier conducts, the coefficient depends on how the relaxation time changes with energy, and not on its length. The second set of values has scattering in proportion to the density of states, which in doped crystals missed measurements by more, nearly always falling short, and sometimes had the wrong sign.", "Doping only moves the Fermi level in the static crystal's bands, which is crude at 10²¹ per cm³. Phonon drag and polarons are left out, and whether the crystal can be so doped or so heated isn't calculated.", "The remaining notes are on the crystal's structure and ground state.", "The gap in r²SCAN+rVV10 is typically 20 to 30% too narrow, by our tests."], "caution": "Some of these results are doubtful; see the notes after them.", "values": {"net_doping_per_cm3": [1e+18, 1e+19, 1e+20, 1e+21], "seebeck_coefficient_microvolt_per_K": {"300 K": [544, 348, 172, 69], "600 K": [666, 469, 279, 127], "900 K": [742, 544, 349, 178]}, "seebeck_coefficient_with_scattering_by_density_of_states_microvolt_per_K": {"300 K": [474, 279, 107, 33], "600 K": [580, 383, 196, 63], "900 K": [647, 449, 256, 95]}, "conductivity_over_relaxation_time_1e18_per_ohm_m_s": {"300 K": [0.029, 0.29, 2.7, 24], "600 K": [0.025, 0.25, 2.5, 23], "900 K": [0.024, 0.23, 2.3, 22]}, "fermi_level_below_the_valence_band_top_eV": {"300 K": [-0.1, -0.04, 0.04, 0.19], "600 K": [-0.26, -0.14, -0.01, 0.17], "900 K": [-0.45, -0.27, -0.09, 0.14]}, "conductivity_mass_in_electron_masses": {"300 K": [0.98, 0.99, 1.0, 1.2], "600 K": [1.1, 1.1, 1.1, 1.2], "900 K": [1.2, 1.2, 1.2, 1.3]}, "seebeck_mass_in_electron_masses": {"300 K": [1.5, 1.5, 1.6, 2.3], "600 K": [1.9, 1.9, 2.0, 2.4], "900 K": [2.3, 2.3, 2.3, 2.6]}, "highest_power_factor_over_relaxation_time_1e10_W_per_m_K2_s": {"300 K": 11, "600 K": 37, "900 K": 69}, "doping_at_that_power_factor_per_cm3": {"300 K": 8e+20, "600 K": 1e+21, "900 K": 1e+21}, "seebeck_coefficient_at_that_power_factor_microvolt_per_K": {"300 K": 77, "600 K": 127, "900 K": 178}, "with_a_coefficient_of_at_least_100_microvolt_per_K": {"highest_power_factor_over_relaxation_time_1e10_W_per_m_K2_s": {"300 K": 11}, "doping_at_that_power_factor_per_cm3": {"300 K": 4e+20}, "seebeck_coefficient_at_that_power_factor_microvolt_per_K": {"300 K": 100}}, "gap_of_these_bands_eV": 2.86}, "structure": {"cell": {"a": 6.016}, "sites": [["Sr", "4a", 0, 0, 0], ["S", "4b", 0.5, 0.5, 0.5]], "relaxed_in": "r²SCAN+rVV10", "starting_structure": "a measured one from the Crystallography Open Database"}, "ground_state": {"method": "r²SCAN+rVV10", "program": "dft", "energy_above_hull_meV_per_atom": 0, "magnetic_order": "none"}, "notes_on_the_results": {"notes": ["The bands have a gap of 2.86 eV, against a gap of 2.90 eV without spin–orbit coupling.", "Within 0.3 eV of their top, the valence bands have maxima at Γ (one valley, shared by 2 bands) and at Γ (one valley, 0.10 eV lower).", "The highest power factor is sought among the dopings of 10¹⁷ to 10²¹ per cm³ that give the coefficient the carriers' own sign, and leave the Fermi level within 0.5 eV of the gap. At 600 and 900 K it is still rising at one of those limits. At 300 K its coefficient is under 100 μV/K in size, so the carriers' own conduction of heat would leave a poor thermoelectric."], "on_the_method": {"known_error": "In our only tests with gaps over 1 eV in r²SCAN, on three oxides and TiCoSb, whose gaps reach 2.2 eV, it fell short of all 14 measured coefficients, typically by a third."}}, "run_times": {"this_property": ["r²SCAN single point, 2 runs (2 atoms): 4 s (9×9×9 k-mesh) and 6 s (6×6×6 k-mesh) on 4 vCPUs (AMD EPYC).", "r²SCAN single point with band energies, 2 runs (2 atoms, 6×6×6 k-mesh): 4 s (bands at 46 k-points) and 4 s (bands at 6 k-points) on 4 vCPUs (AMD EPYC).", "r²SCAN+SOC single point with band energies, 3 runs (2 atoms, 6×6×6 k-mesh): from 5 s (bands at 35 k-points) to 9 s (bands at 45 k-points) on 4 vCPUs (AMD EPYC), summing to 21 s.", "BoltzTraP2, band interpolation and Boltzmann transport (2 atoms, 4 bands, 118 irreducible k-points): 9 s on 4 vCPUs (AMD EPYC).", "BoltzTraP2, band interpolation and search for valleys (2 atoms, 4 bands, 118 irreducible k-points): 5 s on 4 vCPUs (AMD EPYC).", "Together these used 3.5 vCPU-minutes."]}}